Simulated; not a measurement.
{"formula": "VW4Mo3", "space_group": "Immm", "property": "plasma frequency and Fermi velocity", "method": {"name": "r²SCAN", "program": "The DFT code and BoltzTraP2 26.3.1", "known_error": "In our tests on 28 metals, its plasma frequencies missed the measured ones by 13% in the median and were mostly too high, most of all in the magnets Fe and FeSn, at 1.7 and 2.6 times the measured."}, "notes": ["BoltzTraP2 interpolated the bands from 674 irreducible k-points. The sums over the Fermi surface are at 300 K, without spin–orbit coupling. The plasma frequency is Drude's, unscreened. All electrons are taken to have one mean free path λ, which isn't calculated. Correlations that make electrons heavier are left out."], "values": {"plasma_frequency_eV": 6.78, "rms_fermi_velocity_1e5_m_per_s": 8.29, "resistivity_times_mean_free_path_1e-16_ohm_m2": 9.74, "lowest_plasma_frequency_eV": 6.56, "highest_plasma_frequency_eV": 6.91, "resistivity_times_mean_free_path_along_best_axis_1e-16_ohm_m2": 9.45, "resistivity_times_mean_free_path_along_worst_axis_1e-16_ohm_m2": 10.2}, "structure": {"cell": {"a": 4.438, "b": 4.439, "c": 12.558}, "sites": [["V", "2a", 0, 0, 0], ["W", "4i", 0, 0, 0.2489], ["W", "4j", 0.5, 0, 0.3768], ["Mo", "2c", 0.5, 0.5, 0], ["Mo", "4j", 0.5, 0, 0.1236]], "relaxed_in": "r²SCAN", "starting_structure": "a calculated one from the Alexandria database"}, "ground_state": {"method": "r²SCAN", "program": "dft", "energy_above_hull_meV_per_atom": 6, "magnetic_order": "none"}, "notes_on_the_results": {"notes": ["The plasma frequency is 6.91 eV along b, 6.87 along a and 6.56 along c, with a root mean square of 6.78. On their own k-mesh, these sums have 0.40 states per eV and atom at the Fermi level.", "The resistivity times λ is 9.45 × 10⁻¹⁶ Ω m² along b, 9.57 along a and 10.2 along c, with a harmonic mean of 9.74."]}, "run_times": {"this_property": ["r²SCAN single point with band energies (8 atoms, 392 k-points, bands at 110 k-points): 16 s on 4 vCPUs (AMD EPYC).", "r²SCAN single point with band energies, 4 runs (8 atoms, 392 k-points): from 10 s (bands at 278 k-points) to 17 s (bands at 320 k-points) on 16 vCPUs (AMD EPYC), summing to 54 s.", "BoltzTraP2, band interpolation and Boltzmann transport, 3 runs (8 atoms, 8 bands): from 15 s (110 irreducible k-points) to 17 s (674 irreducible k-points) on 4 vCPUs (AMD EPYC), summing to 48 s.", "Together these used 19 vCPU-minutes."]}}